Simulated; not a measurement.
{"formula": "SrLaGaO4", "space_group": "I4mm", "property": "doping limits", "method": {"name": "r²SCAN supercells of the charged native defects, at one k-point, corrected for their size, and set against HSE06's band edges", "program": "VASP 6.6.1, with our DFT code for the band edges and the permittivity, and pydefect 0.10.1 for the correction", "known_error": "Where two crystals' limits differed by 0.75 eV or more, the one with the lower value had reached the higher measured carrier density in 26 of 26 p-type pairs, mostly against three oxides, and 36 of 47 n-type ones, and in wide gaps the limits can be too hopeful by 0.7 eV or more."}, "notes": ["The limits are from vacancies of Sr, La, Ga and O; interstitial Sr, La, Ga and O; the antisites O on Sr, O on La, O on Ga, Sr on O, La on O, La on Sr, Ga on O, Ga on Sr, Sr on La, Sr on Ga and Ga on La. Net charges are in brackets, with any spin. With its electrons paired, each is taken at its usual charges, or, if it has none, at growing charges of both signs, up to one that is too great for it, and beyond 4 only as far as its ions' full charges lead. Unpaired electrons are tried where one of those states has a level for them. A listed state needn't be the defect's stable one anywhere in the gap, and at a high charge may include carriers that the host traps beside it. The supercell has 63 atoms, and its images lie 10.3 Å apart. There, at one mean-value k-point, away from Γ, VASP relaxed 152 defect structures with PBEsol, and then, with r²SCAN, each defect's best at each charge that it held. A relaxation stops, often at its first step in the second functional, once it is predicted to gain under 4 meV more in the first or 8 meV in the second, and that gain is counted. One that runs out of steps may have up to 50 meV left. The size correction (after Kumagai and Oba) uses a static permittivity of 21 to 29 by axis.", "A limit is the Fermi level at which the first of these native defects costs nothing, and says nothing of whether a dopant dissolves or is shallow.", "The remaining notes are on the crystal's structure and ground state.", "The gap in r²SCAN is typically 20 to 30% too narrow, by our tests."], "caution": "Some of these results are doubtful; see the notes after them.", "values": {"host_band_gap_eV": 4.79, "p_type_limit_above_valence_band_eV": 1.73, "n_type_limit_below_conduction_band_eV": 1.46, "growth_for_these_limits": "the best for each doping"}, "structure": {"cell": {"a": 3.849, "c": 12.575}, "sites": [["Sr", "2a", 0, 0, 0], ["La", "2a", 0, 0, 0.2836], ["Ga", "2a", 0, 0, 0.6353], ["O", "2a", 0, 0, 0.4739], ["O", "2a", 0, 0, 0.8068], ["O", "4b", 0, 0.5, 0.147]], "relaxed_in": "r²SCAN", "starting_structure": "a calculated one from the Materials Project"}, "ground_state": {"method": "r²SCAN", "program": "our DFT code", "energy_above_hull_meV_per_atom": 0, "magnetic_order": "none"}, "notes_on_the_results": {"notes": ["Aligned by the mean electrostatic potential, HSE06's valence-band top lies 0.75 eV below r²SCAN's, and its conduction-band bottom 0.28 eV above r²SCAN's, whose gap is 3.76 eV with the supercell's settings. The chemical potentials are bounded by the crystal's competing phases, calculated in our DFT code with r²SCAN at 0 K, and by O₂ at 1000 K and 1 bar, with free energies from CODATA and the NIST-JANAF tables. Any lower form of its own formula is ignored.", "p-type limit: 1.73 eV, counted from the valence-band top into the gap. With the Fermi level there, La on Sr (+) costs nothing. This is in the growth that favours p-type doping most, with chemical potentials, counted from the elements at 0 K, of −4.85 eV for Sr, −7.61 eV for La, −4.08 eV for Ga and −1.10 eV for O, in equilibrium with O₂ gas at 1000 K and 1 bar, solid Sr₄Ga₂O₇ (structure by analogy) and solid SrO from the Materials Project. The limit depends on how stable solid Sr₄Ga₂O₇ really is, for which only a predicted structure was used.", "In that growth, with the Fermi level at the valence-band top, the formation energies, in the order in which the donors would pin it, are −1.73 eV for La on Sr (+), −2.25 eV for the O vacancy (2+), −0.85 eV for interstitial Ga (3+), −1.29 eV for Ga on O (5+), 1.00 eV for La on O (5+), 1.13 eV for Sr on O (4+), 2.03 eV for Ga on O (4+, spin 1/2), 2.06 eV for interstitial La (3+), 0.72 eV for Ga on Sr (+), 0.90 eV for the O vacancy (+, spin 1/2), 3.77 eV for La on O (4+, spin 1/2), 3.32 eV for Ga on O (3+), 2.33 eV for interstitial Sr (2+), 3.86 eV for Sr on O (3+, spin 1/2), 3.60 eV for interstitial Ga (2+, spin 1/2), 4.39 eV for O on Ga (2+, spin 1/2), 6.92 eV for La on O (3+), 6.13 eV for Ga on O (2+, spin 1/2), 7.16 eV for Sr on O (2+), 3.87 eV for O on Sr (+, spin 1/2), 10.57 eV for La on O (2+, spin 1/2), 5.50 eV for O on Ga (+), 6.12 eV for interstitial Ga (+), 9.60 eV for Ga on O (+), 11.31 eV for Sr on O (+, spin 1/2) and 14.89 eV for La on O (+). For a lower form of La on O (3+) there is only a rough estimate from PBEsol, by which it would pin the Fermi level later. La on Sr (+) has 9 O at 2.33 to 2.65 Å, where Sr had 9 O at 2.43 to 2.74 Å.", "n-type limit: 1.46 eV, counted from the conduction-band bottom into the gap. With the Fermi level there, Sr on La (−) costs nothing. This is in the growth that favours n-type doping most, with chemical potentials, counted from the elements at 0 K, of −2.31 eV for Sr, −3.65 eV for La, −0.02 eV for Ga and −3.74 eV for O, in equilibrium with solid La₃GaO₆ from the Materials Project, solid Sr₂Ga₂O₅ from the Materials Project and solid SrGa₄ from the Materials Project.", "In that growth, with the Fermi level at the conduction-band bottom, the formation energies, in the order in which the acceptors would pin it, are −1.46 eV for Sr on La (−), −1.68 eV for the La vacancy (3−), −1.23 eV for the Ga vacancy (3−), −0.75 eV for the Sr vacancy (2−), −0.58 eV for interstitial O (2−), −0.99 eV for O on Ga (5−), −0.54 eV for O on Sr (4−), −0.44 eV for O on La (5−), −0.07 eV for Ga on La (2−), 0.96 eV for O on Ga (4−, spin 1/2), 1.42 eV for O on La (4−, spin 1/2), 1.85 eV for O on Sr (3−, spin 1/2), 2.61 eV for O on La (3−), 1.10 eV for Ga on Sr (−), 2.81 eV for the Ga vacancy (2−, spin 1/2), 4.26 eV for O on Ga (3−), 3.25 eV for O on Sr (2−), 5.34 eV for Ga on O (3−), 2.08 eV for Ga on La (−, spin 1/2), 2.32 eV for interstitial O (−, spin 1/2), 2.47 eV for Sr on Ga (−), 5.10 eV for O on La (2−, spin 1/2), 5.17 eV for Ga on O (2−, spin 1/2), 6.85 eV for O on Ga (2−, spin 1/2), 14.46 eV for La on O (3−), 5.52 eV for Ga on O (−, spin 1), 11.65 eV for Sr on O (2−), 6.23 eV for O on Sr (−, spin 1/2), 13.96 eV for La on O (2−, spin 1/2), 8.43 eV for O on La (−, spin 1), 9.78 eV for O on Ga (−), 10.66 eV for Sr on O (−, spin 1/2) and 12.64 eV for La on O (−). Where a defect costs more at a greater charge, by these energies it never takes that charge with the Fermi level in the gap. For Sr on O (4−) and a lower form of La on O (3−) there is only a rough estimate from PBEsol, by which each would pin the Fermi level later. Sr on La (−) has 9 O at 2.46 to 2.89 Å, where La had 9 O at 2.39 to 2.74 Å.", "HSE06 often falls short in a gap this wide. DD-RSH-CAM, a hybrid whose exact exchange follows the crystal's screening in r²SCAN, puts the band edges 5.9 eV apart, by our DFT code and without spin–orbit coupling. In oxides that is often 0.5 eV or more too wide. With its edges in place of HSE06's, the same defects would give a p-type limit of 2.50 eV and an n-type limit of 1.82 eV. In our tests on four oxides and nitrides, published n-type limits lay within about 0.2 eV of DD-RSH-CAM's, and three p-type ones between the two hybrids'.", "O on Sr (2+), O on La (+), O on Ga (3+) and Ga on Sr (2+) are left out, since each doesn't hold that charge here, and takes electrons from the valence band or from distant atoms. Whether a defect holds a charge was tested only in PBEsol or r²SCAN, so a state that is left out might be held with the Fermi level between r²SCAN's band edge and HSE06's. A hole or an electron in a wide orbital that is made of a band's own states is taken to move with that band's edge from r²SCAN to HSE06. The formation energies above include that change, which is 0.75 eV for the Ga vacancy (2−, spin 1/2) and 0.56 eV for Sr on O (2−)."]}, "run_times": {"this_property": ["Our DFT code, r²SCAN single point (7 atoms, 100 k-points): 5 s on 4 vCPUs (Intel Xeon).", "Our DFT code, HSE06 single point with band energies (7 atoms, 75 k-points, bands at 4 k-points): 23 s on 16 vCPUs (Intel Xeon).", "Our DFT code, r²SCAN single point with band energies (7 atoms, 243 k-points, bands at 4 k-points): 5 s on 4 vCPUs (Intel Xeon).", "Our DFT code, r²SCAN DFPT Γ-point phonons, permittivity and Born charges with their ground state (7 atoms, 100 k-points, further k-points of its own for the field's response): 29 s on 4 vCPUs (AMD EPYC).", "pydefect, finite-size charge corrections, 213 runs: 1 to 4 s each on 4 vCPUs, summing to 8.6 min.", "Our DFT code, r²SCAN DFPT permittivity and Born charges with their ground state (7 atoms, 100 k-points, further k-points of its own for the field's response): 19 s on 4 vCPUs (AMD EPYC).", "Our DFT code, RPA@r²SCAN dielectric matrix at one q-point with its ground state (7 atoms, 9 k-points, 836 empty bands, 150 eV screening cutoff): 17 s on 4 vCPUs (Intel Xeon).", "Our DFT code, DD-RSH-CAM single point (7 atoms, 75 k-points): 23 s on 16 vCPUs (Intel Xeon).", "Our DFT code, DD-RSH-CAM's screened stand-in single point with band energies (7 atoms, 75 k-points, bands at 4 k-points): 34 s on 16 vCPUs (Intel Xeon).", "Its runs, timed or not, include those on the perfect crystal, and any on an element, but not those behind its hull of competing phases."]}}